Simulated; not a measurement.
{"formula": "NbVNiIr", "space_group": "Pmmm", "property": "orbital make-up of the electronic states", "method": {"name": "r²SCAN, with Löwdin's projections of the states", "program": "our DFT code", "known_error": "In our tests on 61 crystals, our DFT code and VASP agreed within 0.05 eV on a centre and 1 point on a share nine times in ten, but another choice of orbitals often changes a share by 10 to 60% of itself, and typically moves a centre by 0.1 eV, or by 0.3 for an early metal's d and 0.7 for a metal's p."}, "notes": ["Our DFT code projects the states on free atoms' orbitals, made orthogonal by Löwdin's method, and our own script averages over energy, so counts and shares are approximate.", "A shell's centre is the mean energy of the middle 80% of its filled states, over all its element's atoms, and its marks are the means around their 10% and 90% points. Its count includes its share of the bonds, so a formally empty shell has one too.", "Energies are from the Fermi level, and states are counted down to −12 eV, or −17 for Nb 4d and V 3d. A shell may have gaps between its marks, so its centre is a mean and needn't be a level. Weight in a distant band can pull a mark far out, and the centre too.", "Densities of states are of both spins, and are converged to about 5%, except beside narrow peaks and in dips. Those at the Fermi level are averaged over about 0.1 eV, so beside a steep edge they take in its tail.", "The rest of the states lies in shells that aren't named, such as most elements' outer s, or in no orbital, as between the atoms. Most metals' empty p shells aren't projected on, so their neighbours' counts and shares take in part of that weight.", "These states are calculated without spin–orbit coupling, which would split Ir 5d.", "The remaining notes are on the crystal's structure and ground state.", "r²SCAN can give a metal moments that are too large, or that the real one lacks, and can choose the wrong order."], "values": {"filled_shells": {"Nb 4d": {"electrons_per_atom": 4.4, "centre_eV": -2.87, "lower_mark_eV": -5.3, "upper_mark_eV": -0.6}, "V 3d": {"electrons_per_atom": 3.9, "centre_eV": -1.89, "lower_mark_eV": -4.6, "upper_mark_eV": -0.3}, "Ni 3d": {"electrons_per_atom": 8.8, "centre_eV": -2.18, "lower_mark_eV": -4.0, "upper_mark_eV": -1.0}, "Ir 5d": {"electrons_per_atom": 7.9, "centre_eV": -3.56, "lower_mark_eV": -5.1, "upper_mark_eV": -1.3}}, "states_at_the_fermi_level_per_eV_per_atom": 0.68, "mean_states_per_eV_per_atom_in_ranges_from_the_fermi_level": {"−1.5 to 0 eV": 1.13, "−0.3 to 0 eV": 0.78, "0 to 0.3 eV": 0.7, "0 to 1.5 eV": 0.82}, "shares_at_the_fermi_level_percent": {"V 3d": 37, "Nb 4d": 26, "Ni 3d": 15, "Ir 5d": 12, "the rest": 10}, "states_at_the_fermi_level_per_eV_per_atom_of_its_element": {"Nb 4d": 0.7, "V 3d": 1.02, "Ni 3d": 0.4, "Ir 5d": 0.32}}, "structure": {"cell": {"a": 3.782, "b": 3.811, "c": 3.853}, "sites": [["Nb", "1a", 0, 0, 0], ["V", "1d", 0.5, 0, 0.5], ["Ni", "1f", 0.5, 0.5, 0], ["Ir", "1g", 0, 0.5, 0.5]], "relaxed_in": "r²SCAN", "starting_structure": "a calculated one from the Alexandria database"}, "ground_state": {"method": "r²SCAN", "program": "our DFT code", "energy_above_hull_meV_per_atom": 98, "magnetic_order": "antiferromagnetic"}, "notes_on_the_results": {"notes": ["Within 1.5 eV of the Fermi level the density of states, per eV and atom and averaged over about 0.1 eV, is highest (1.59) at −1.25 eV. It stays above half of that from −2.83 to −0.18 eV, which reaches beyond those 1.5 eV. Within 1.5 eV of the Fermi level it is lowest (0.68) at +0.05 eV."]}, "run_times": {"this_property": ["Our DFT code, r²SCAN single point with density of states (8 atoms, 405 k-points, 2,601-point k-mesh for the density of states, spin-polarised): 63 s on 16 vCPUs (AMD EPYC)."]}}